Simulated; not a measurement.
{"formula": "MgGaAlSe4", "space_group": "I-4", "property": "band gap", "method": {"name": "HSE06, without phonons or spin–orbit coupling, but for the values that name the coupling", "program": "dft", "known_error": "In our tests on 150 semiconductors to which it gave 1 to 4 eV, HSE06 missed the measured gap by 0.3 eV on average, and was up to about 1 eV too narrow in ionic ones."}, "notes": ["The change that spin–orbit coupling makes to the gap is from HSE06 made self-consistent with it.", "In our tests on 16 gaps under 4 eV, HSE06 with the coupling was 0.2 eV narrower than measured on average, and it can be 1 eV narrower in an ionic crystal."], "structure": {"cell": {"a": 5.734, "c": 10.713}, "sites": [["Mg", "2a", 0, 0, 0], ["Ga", "2c", 0, 0.5, 0.25], ["Al", "2b", 0, 0, 0.5], ["Se", "8g", 0.2318, 0.2414, 0.6338]], "relaxed_in": "r²SCAN+rVV10", "starting_structure": "a calculated one from the Open Quantum Materials Database"}, "values": {"band_gap_eV": 3.37, "gap_type": "direct", "valence_top_at": "Γ", "conduction_bottom_at": "Γ", "least_direct_gap_eV": 3.37, "band_gap_with_spin_orbit_eV": 3.25, "least_direct_gap_with_spin_orbit_eV": 3.25}, "ground_state": {"method": "r²SCAN+rVV10", "program": "dft", "energy_above_hull_meV_per_atom": 1, "band_gap_eV": 2.92, "magnetic_order": "none"}, "run_times": {"this_property": ["HSE06 single point with band energies (7 atoms, 4×4×4 k-mesh, bands at 1 k-point): 28 s on 16 vCPUs (AMD EPYC).", "r²SCAN+SOC single point with band energies (7 atoms, 32 k-points, with a search for the band edges over many further k-points): 18 s on 16 vCPUs (AMD EPYC).", "HSE06+SOC single point with band energies (7 atoms, 4×4×4 k-mesh, bands at 1 k-point): 3.5 min on 16 vCPUs (AMD EPYC).", "r²SCAN single point, 2 runs (7 atoms): 10 s (4×4×4 k-mesh) and 15 s (245 k-points) on 4 vCPUs (AMD EPYC).", "r²SCAN single point with band energies, 2 runs (7 atoms, 4×4×4 k-mesh): 8 s (bands at 3 k-points) and 18 s (bands at 62 k-points) on 4 vCPUs (AMD EPYC).", "Together these used 72 vCPU-minutes."]}}